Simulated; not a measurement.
{"formula": "Cs2Cu2GeBr6", "space_group": "C2/m", "property": "relaxed structure and formation energy", "method": {"name": "r²SCAN+rVV10", "program": "dft"}, "notes": ["A learned potential took the relaxation's first steps, and DFT finished it. No distortion of lower symmetry was looked for, except any that an order of spins or orbitals brings, so the crystal may be unstable against one.", "The hull is built from a list of measured and predicted phases of these elements, in the same method. Most of those were relaxed by a learned potential and then loosely by DFT, which in a few left the potential's cell as it was.", "In our tests the cohesive energies of 22 transition metals missed by 0.4 eV per atom on average, and a compound carries its elements' errors in proportion.", "A label such as Br1 counts that element's sites, in the structure's order.", "The formation energy is relative to bcc Cs, fcc Cu, diamond Ge and solid Br₂.", "Our list of phases has no other structure of this formula, so none was compared.", "r²SCAN binds monovalent Cu in halides too weakly against divalent Cu and the metal, by 0.3 to 0.5 eV for each Cu atom in our tests against measurement. So it makes the real CuCl, CuBr and CuI unstable, and halides with less Cu too stable.", "r²SCAN+rVV10 puts Cu's and Ag's filled d levels too high, so such a compound's gap is typically 1 to 2 eV too narrow, and can close."], "values": {"formation_energy_eV_per_atom": -1.031, "energy_above_hull_meV_per_atom": 45, "cohesive_energy_eV_per_atom": 3.1, "band_gap_eV": 1.14, "gap_is_direct": false, "least_direct_gap_eV": 1.38, "density_g_per_cm3": 4.53, "volume_Å3_per_atom": 31.47, "magnetic_order": "none", "dimensions_of_bonding": 3, "is_polar": false, "nearest_neighbours_Å": {"Cu–Br": 2.35, "Ge–Br": 2.77, "Cs–Br": 3.71}, "neighbours": {"Cs": "12 Br at 3.71 to 4.33 Å and 1 Cu at 3.75 Å [CsBr₁₂ cuboctahedron]", "Cu": "3 Br (2 at 2.35 and 1 at 2.36 Å) and 1 Cu at 2.56 Å [CuBr₃, with angles of 117 and 119°]", "Ge": "6 Br (4 at 2.77 and 2 at 2.78 Å) [GeBr₆ octahedron, angles 86 to 94°]", "Br1": "1 Cu at 2.36 Å, 1 Ge at 2.78 Å (Cu–Br–Ge 160°) and 4 Cs (1 at 3.84, 2 at 3.90 and 1 at 3.98 Å)", "Br2": "1 Cu at 2.35 Å, 1 Ge at 2.77 Å (Cu–Br–Ge 143°) and 4 Cs at 3.71 to 4.33 Å"}, "lowest_mixture_of_other_formulas": [{"formula": "Cs3Ge2Br9", "space_group": "P3m1", "share_of_atoms": 0.636, "formation_energy_eV_per_atom": -1.291, "structure_is_by_analogy": true}, {"formula": "CsCu2Br4", "space_group": "I4/m", "share_of_atoms": 0.182, "formation_energy_eV_per_atom": -0.904, "structure_is_from": "Alexandria"}, {"formula": "Cu", "share_of_atoms": 0.117}, {"formula": "Cs3Cu2Br5", "space_group": "Pnma", "share_of_atoms": 0.065, "formation_energy_eV_per_atom": -1.389, "structure_is_from": "the Materials Project"}], "energy_above_that_mixture_meV_per_atom": 45}, "structure": {"cell": {"a": 13.543, "b": 7.789, "c": 7.824, "beta": 122.99}, "sites": [["Cs", "4i", 0.2429, 0, 0.7344], ["Cu", "4i", 0.4394, 0, 0.3052], ["Ge", "2a", 0, 0, 0], ["Br", "4i", 0.2446, 0, 0.2272], ["Br", "8j", 0.0203, 0.2432, 0.2766]], "relaxed_in": "r²SCAN+rVV10", "before_relaxation": {"source": "a calculated one from the Alexandria database", "space_group": "C2/m", "cell": {"a": 13.702, "b": 7.922, "c": 8.054, "beta": 121.68}, "sites": [["Cs", "4i", 0.2367, 0, 0.7231], ["Cu", "4i", 0.4417, 0, 0.3025], ["Ge", "2a", 0, 0, 0], ["Br", "4i", 0.243, 0, 0.2062], ["Br", "8j", 0.0233, 0.2435, 0.276]]}}, "notes_on_the_results": {"notes": ["Through its 3 Br, Cu shares corners with 3 Ge. Through its 6 Br, Ge shares corners with 6 Cu. That count leaves out Cs.", "No moments survive from a start with parallel spins.", "The band gap is indirect, from a point near k = (0, 0.51, 0.5) to the zone-boundary point k = (0, 0, 0.5). The least direct gap lies at the zone-boundary point k = (0, 0, 0.5). Here k is in the reciprocal axes of the conventional cell."], "on_the_method": {"known_error": "On compounds with a large volume per atom in our tests, it missed measured formation enthalpies by 0.06 eV per atom and volumes by 1.7% on average. Its competing phases and elements may have used any of our builds. Put on one zero, their energies agreed within 0.13 meV per atom in nine of ten, but about one magnetic run in fifty ended in another state."}}, "run_times": {"relaxation_and_ground_state": ["The learned potential PET-MAD, first guess at the structure, which DFT may not use (11 atoms): 11 s on 4 vCPUs (Intel Xeon).", "r²SCAN+rVV10 single point (11 atoms, 3×3×3 k-mesh, spin-polarised): 20 s on 4 vCPUs (Intel Xeon).", "r²SCAN+rVV10 single point (11 atoms, 120 k-points): 21 s on 16 vCPUs (Intel Xeon).", "r²SCAN+rVV10 relaxation (11 atoms, 3×3×3 k-mesh, 4 steps): 6 s on 16 vCPUs (Intel Xeon).", "r²SCAN+rVV10 single point with band energies (11 atoms, 3×3×3 k-mesh, bands at 82 k-points): 15 s on 16 vCPUs (Intel Xeon).", "r²SCAN+rVV10 single point with band energies (11 atoms, 3×3×3 k-mesh, bands at 15 k-points): 15 s on 4 vCPUs (Intel Xeon).", "Together these used 14 vCPU-minutes."]}}